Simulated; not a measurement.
{"formula": "Li2MoF6", "space_group": "P4_2/mnm", "property": "band gap", "method": {"name": "HSE06, without phonons or spin–orbit coupling", "program": "dft", "known_error": "In our one test on a magnet of a 4d or 5d metal HSE06's gap was about 2 eV wider than the measured one, and in 44 magnetic insulators of 3d metals it missed by 0.7 eV on average."}, "notes": ["Those differ slightly, which adds to the error of any difference between the runs, and can by itself fail a check.", "The least direct gap is taken within one spin.", "An atomic sphere holds only a third to three quarters of a 4d or 5d ion's spin.", "The remaining notes are on the crystal's structure and ground state.", "The gap in r²SCAN+U may be too narrow, but a U on Mo or W can also open a gap in a crystal that is really a metal.", "r²SCAN+U can choose the wrong magnetic order, or give one to a crystal that really has none."], "caution": "The crystal's structure or ground state is in some doubt; see the notes after the results.", "values": {"band_gap_eV": 2.19, "gap_type": "indirect", "valence_top_at": "Γ", "conduction_bottom_at": "M", "least_direct_gap_eV": 2.29, "least_direct_gap_at": "M", "sizes_of_the_largest_moments_within_atomic_spheres_μB": {"Mo": 1.1}}, "structure": {"cell": {"a": 4.644, "c": 9.221}, "sites": [["Li", "4e", 0, 0, 0.3356], ["Mo", "2a", 0, 0, 0], ["F", "4f", 0.2971, 0.2971, 0], ["F", "8j", 0.3051, 0.3051, 0.3367]], "relaxed_in": "r²SCAN+U (U = 2.7 eV on Mo)", "starting_structure": "a measured one from the Crystallography Open Database"}, "ground_state": {"method": "r²SCAN+U", "program": "dft", "energy_above_hull_meV_per_atom": 0, "band_gap_eV": 1.8, "magnetic_order": "ferromagnetic", "kind_of_order_is_decided_in_this_method": false}, "notes_on_the_results": {"notes": ["Both edges belong to the majority spin.", "The remaining notes are on the crystal's structure and ground state.", "The magnetic order is undecided, since the lowest states are too close to rank with confidence.", "The gap depends on the order: in r²SCAN+U and on the same k-points, another state, with opposed spins and no net moment, has a gap that is 0.08 eV wider."]}, "run_times": {"this_property": ["HSE06 single point with band energies (18 atoms, 75 k-points, bands at 5 k-points, spin-polarised): 51 s on 16 vCPUs (AMD EPYC).", "PBEsol+U single point, 2 runs (18 atoms, 18 k-points, spin-polarised): 7 to 8 s each on 4 vCPUs (AMD EPYC).", "PBEsol+U search for the lowest filling of the orbitals (18 atoms, 18 k-points, spin-polarised, light settings): 34 s on 4 vCPUs (AMD EPYC).", "HSE06 single point with band energies (18 atoms, 75 k-points, bands at 5 k-points, spin-polarised): 2.6 min on 16 vCPUs (AMD EPYC).", "Together these used 58 vCPU-minutes."]}}